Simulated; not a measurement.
{"formula": "NpO2(IO3)2", "space_group": "P2_1/c", "property": "band gap", "method": {"name": "HSE06, without phonons or spin–orbit coupling", "program": "dft", "known_error": "We have no test on such magnets, and in our tests on four magnetic dioxides of actinides HSE06 missed the measured gap by 0.3 eV on average."}, "notes": ["The least direct gap is taken within one spin.", "HSE06's band edges were sought on its k-mesh, at points where the ground state's bands lie at or near their edges, and where its own levels pointed to a narrower gap. So a place that symmetry doesn't fix is usually taken from those bands, and is only rough.", "HSE06 with spin–orbit coupling isn't set up here for magnets.", "Spin–orbit coupling, which is left out, splits a partly filled f shell, and may change this gap markedly.", "Coordinates of k are in the reciprocal axes of the conventional cell.", "The remaining notes are on the crystal's structure and ground state.", "A partly filled 5f shell has several states in r²SCAN, and a calculation can end in one that is up to 0.1 eV per atom above the lowest, with another gap and another ranking of the magnetic orders.", "The ground state's moments on neptunium are the spins alone, without the orbital moments that spin–orbit coupling brings. The real moments on neptunium, and their order, may be quite different, or they may vanish.", "r²SCAN puts the filled 5f levels of neptunium too high and the empty ones too low, so the real gap may be much wider than r²SCAN's, as it was by 1.5 to 2 eV in our tests of three dioxides.", "The ground state's two gaps alone don't show whether spin–orbit coupling has inverted the bands.", "r²SCAN+rVV10 can choose the wrong magnetic order, or give one to a crystal that really has none."], "caution": "Some of these results are doubtful; see the notes after them.", "values": {"band_gap_eV": 3.41, "gap_type": "indirect", "valence_top_at": "near k = (0.23, 0, 0.01)", "conduction_bottom_at": "zone-boundary point k = (0.5, 0, 0)", "least_direct_gap_eV": 3.45, "least_direct_gap_at": "near k = (0.4, 0, 0)", "band_gap_with_spin_orbit_eV": null, "sizes_of_the_largest_moments_within_atomic_spheres_μB": {"Np": 0.8}}, "structure": {"cell": {"a": 4.183, "b": 16.757, "c": 5.51, "beta": 118.15}, "sites": [["Np", "2a", 0, 0, 0], ["I", "4e", 0.3971, 0.1632, 0.7288], ["O", "4e", 0.1629, 0.6321, 0.7388], ["O", "4e", 0.185, 0.052, 0.3153], ["O", "4e", 0.422, 0.0651, 0.8972], ["O", "4e", 0.4336, 0.7225, 0.4631]], "relaxed_in": "r²SCAN+rVV10", "starting_structure": "a guess, made by putting other elements into another crystal's structure, and relaxing or resizing it with learned potentials"}, "ground_state": {"method": "r²SCAN+rVV10", "program": "dft", "energy_above_hull_meV_per_atom": 0, "band_gap_eV": 0.97, "band_gap_with_spin_orbit_eV": 0.7, "magnetic_order": "ferromagnetic", "kind_of_order_is_decided_in_this_method": false}, "notes_on_the_results": {"notes": ["Both edges belong to the majority spin.", "HSE06's state is the lower of two that were found with the d or f orbitals filled differently, by 4 meV per atom.", "The remaining notes are on the crystal's structure and ground state.", "The magnetic order is undecided, since the lowest states are too close to rank with confidence.", "The gap depends on the order: in r²SCAN+rVV10 and on the same k-points, another state, with opposed spins and no net moment, has a gap that is 0.06 eV wider."]}, "run_times": {"this_property": ["HSE06 single point with band energies, 2 runs (22 atoms, 20 k-points, bands at 9 k-points, spin-polarised): 6.8 to 18 min each on 16 vCPUs (Intel Xeon).", "PBEsol+U single point, 2 runs (22 atoms, 10 k-points, spin-polarised): 31 to 71 s each on 4 vCPUs (Intel Xeon).", "PBEsol+U search for the lowest filling of the orbitals (22 atoms, 10 k-points, spin-polarised, light settings): 3.5 min on 4 vCPUs (Intel Xeon).", "Together these used 6.9 vCPU-hours."]}}